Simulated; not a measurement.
{"formula": "Rb2Na2HgAs2", "space_group": "R-3m", "property": "electric field gradients and quadrupole couplings", "method": {"name": "r²SCAN+rVV10", "program": "dft", "known_error": "These runs use's own PAW data, which differ from the ground state's."}, "notes": ["The gradients are for atoms at rest. Vzz is the tensor's principal value of largest size. A coupling is the size of eQVzz/h, for the isotope's tabulated quadrupole moment Q (Stone, IAEA, INDC(NDS)-0833, 2021).", "Spin–orbit coupling is left out, which can move the gradients at and beside Hg. In our tests it moved some heavy elements' by next to nothing, and Bi's in Bi₂Se₃ by over half.", "We haven't compared a gradient at Hg with measurement, so the known error doesn't cover it.", "The remaining notes are on the crystal's structure and ground state.", "Without spin–orbit coupling, a narrow gap in r²SCAN+rVV10 of a compound of Sb, Te, Hg or Tl can be too wide as well as too narrow."], "structure": {"cell": {"a": 5.351, "c": 29.532}, "sites": [["Rb", "6c", 0, 0, 0.2039], ["Na", "6c", 0, 0, 0.3892], ["Hg", "3a", 0, 0, 0], ["As", "6c", 0, 0, 0.0835]], "relaxed_in": "r²SCAN+rVV10", "starting_structure": "a calculated one from the Open Quantum Materials Database"}, "values": {"sites": {"Rb": {"Vzz_1e21_V_per_m2": 0.96, "asymmetry": 0.0, "isotope": "87Rb", "quadrupole_coupling_size_MHz": 3.1, "highest_NQR_line_MHz": 1.55}, "Na": {"Vzz_1e21_V_per_m2": 1.43, "asymmetry": 0.0, "isotope": "23Na", "quadrupole_coupling_size_MHz": 3.61, "highest_NQR_line_MHz": 1.8}, "Hg": {"Vzz_1e21_V_per_m2": -69.3, "asymmetry": 0.0, "Vzz_axis": "along c (towards a neighbouring As)", "isotope": "201Hg", "quadrupole_coupling_size_MHz": 649, "highest_NQR_line_MHz": 324}, "As": {"Vzz_1e21_V_per_m2": 13.7, "asymmetry": 0.0, "isotope": "75As", "quadrupole_coupling_size_MHz": 103, "highest_NQR_line_MHz": 51.5}}}, "ground_state": {"method": "r²SCAN+rVV10", "program": "dft", "energy_above_hull_meV_per_atom": 49, "magnetic_order": "none"}, "run_times": {"this_property": ["r²SCAN+rVV10 single point with electric field gradients (7 atoms, 196 k-points): 32 s on 4 vCPUs (Intel Xeon)."]}}